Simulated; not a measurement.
{"fragment": "SiH", "formula": "SiH", "face": "CoSi(100)", "about": "Part of a network of reactions for the thermal atomic layer deposition of CoSi on itself. The slab was cut from the crystal at rev-vdW-DF2's lattice (a = 4.419 Å), and is 7.5 Å thick, with its lowest 50% of atoms held and Co and Si outermost. In rev-vdW-DF2 it had the lowest surface energy, by only 1 to 3%, of 29 endings of 6 low-index faces that aren't polar, each in its smallest cell, at chemical potentials midway between those of the film's equilibria with its two neighbouring solids. In rev-vdW-DF2's tests of this slab with Cl, CO and an adatom, a finer k-mesh than the energies' moved an energy of adsorption by up to 0.008 eV (0.5%), a wider cell (where the site was the same) by 0.005 eV (0.3%), and more held layers by 0.01 eV (0.7%), where the percentages are of those energies' mean size. The clean slab has no moment in rev-vdW-DF2, but r²SCAN+rVV10 has a magnetic state that is 20 meV an atom lower, which isn't used.", "method": "Plane-wave PAW DFT. rev-vdW-DF2 made the structures and vibrations, from starts that learned potentials proposed, and r²SCAN+rVV10, optB88-vdW and RPBE are single points on those structures. optB88-vdW is close kin to rev-vdW-DF2, so their agreement shows little, and RPBE has no dispersion, so it binds large fragments too weakly. A star marks what is adsorbed. Each fragment is alone in its cell on a clean face, where a film that grows is crowded and rough. Energies are electronic, with no zero-point energy unless they say so. The slab is Co48Si48, with its lowest 48 atoms held, in a cell of 1.17 nm² by 22.5 Å, with a dipole correction. Its k-mesh is 2×2 shifted for structures and 3×3 for energies, which are extrapolated from a Gaussian smearing of 0.2 eV. Each energy had a search for lower electronic states. rev-vdW-DF2's also tested for a magnet, and the other methods have spin only where it found one. Free molecules and solids were relaxed in rev-vdW-DF2 too, in cells and meshes of their own, and each method has one cutoff for them and the slab. Atoms count as bonded within 1.22 times the sum of their covalent radii plus 0.1 Å, and hollows of different stacking aren't told apart. Wavenumbers are with the slab held still, so by the reduced mass the stretch of a bond to one of its atoms is too low, by up to about half where that atom is much the lighter.", "search": "The learned potential PET-MAD relaxed 32 starts, which were made by docking it at random sites. It then tried 16 changes to the lowest. Another learned potential relaxed 48 more starts. DFT relaxed 5 of the proposed structures.", "known_errors": ["Against 9 binding energies of H, O and small molecules on Ru, Rh and Ir, derived from measurements, the mean absolute error was 0.33 eV (29% of the mean size) in rev-vdW-DF2, 0.49 (43%) in r²SCAN+rVV10, 0.33 (29%) in optB88-vdW and 0.29 (25%) in RPBE. In rev-vdW-DF2, all of them were too strong. RPBE's error is mostly that of NH₃ and two alkanes, which it binds too weakly or not at all. In rev-vdW-DF2, 7 differences between them of over 0.2 eV (0.61 on average) were 25% off, and 100% had the right sign. So rev-vdW-DF2 missed our pass mark (0.2 eV and 25%, with differences under 50% off and 85% right in sign). Trends between faces are barely tested. No measured case had a halogen, a precursor or a large ligand, or was on Mo or a compound.", "A random 75 early fragments were searched again, about three times as hard and from another seed. In rev-vdW-DF2 that found a state over 0.1 eV lower (3% of a mean formation energy) in 6 of them, by at most 0.8 eV. The larger ones among them had had about 50 to 65 starts on PET-MAD, where later ones have 112."], "first_starts_that_became_something_else_on_PET-MAD": {"H* + Si*": 2}, "formation_energy_eV": {"reaction": "SiH4(g) → SiH* + 1.5 H2(g)", "rev-vdW-DF2": -0.48, "r²SCAN+rVV10": -0.5, "optB88-vdW": -0.3, "RPBE": -0.12, "range": "0.38 eV, 109% of their mean size (0.20 eV without RPBE)", "signs": "agree"}, "in_rev-vdW-DF2": {"bonded": "Si to 2 Co and 2 Si; H to 1 Co", "bonds_to_the_slab_Å": {"Si1–Co(s)": [2.36, 2.51], "Si1–Si(s)": [2.46, 2.85], "H2–Co(s)": [1.57]}, "own_bonds_Å": {"Si1–H2": 1.84}, "bader_charge_e": 0.08, "bader_charges_e": {"Si1": 0.42, "H2": -0.34}, "work_function_eV": {"clean": 4.79, "with_it": 4.97}, "d_band_centre_of_the_bonded_atoms_when_clean_eV": -1.2, "largest_move_of_a_slab_atom_Å": 0.16, "wavenumbers_cm-1": "97 154 278 437 625 1578", "poses_and_their_eV_above_it_on_the_structures_mesh": [["Si to 2 Co and 2 Si; H to 1 Co", 0.0], ["Si to 2 Co and 2 Si", 0.03], ["Si to 2 Co and 2 Si", 0.06], ["Si to 3 Co and 2 Si; H to 1 Co", 0.08]], "structure_Å": "Si1 0.00 0.00 1.38; H2 -1.63 0.83 1.52; Co(s) 0.39 0.02 -0.95; Si(s) 1.94 1.63 0.07; Si(s) -1.21 -1.60 -0.04; Co(s) -2.02 0.59 0.01"}, "run_times": ["a search for a fragment's poses with the learned potential PET-MAD (98 atoms): 154 s on 16 vCPUs (AMD EPYC).", "relaxations with a learned potential, and not DFT (98 atoms): 5 s on one shared H100.", "rev-vdW-DF2 relaxation of a slab, 6 runs (96 to 98 atoms): 26 to 117 s each on 16 vCPUs (AMD EPYC).", "rev-vdW-DF2 single point on a slab, with a search for lower electronic states, 3 runs (96 to 98 atoms): 20 to 512 s each on 16 vCPUs (AMD EPYC).", "r²SCAN+rVV10 single point on a slab, with a search for lower electronic states, 2 runs (96 to 98 atoms): 140 to 207 s each on 16 vCPUs (AMD EPYC).", "optB88-vdW single point on a slab, with a search for lower electronic states, 2 runs (96 to 98 atoms): 38 to 68 s each on 16 vCPUs (AMD EPYC).", "RPBE single point on a slab, with a search for lower electronic states, 2 runs (96 to 98 atoms): 33 to 51 s each on 16 vCPUs (AMD EPYC).", "rev-vdW-DF2 force constants of an adsorbate by finite differences in the DFT code (98 atoms): 293 s on 16 vCPUs (AMD EPYC)."]}